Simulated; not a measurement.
{"formula": "Mg5Pt4Ag", "space_group": "P4/mmm", "property": "relaxed structure and formation energy", "method": {"name": "r²SCAN", "program": "our DFT code", "known_error": "On alloys and other crystals with few anions or none in our tests, it missed measured formation enthalpies by 0.05 eV per atom and volumes by 1.5% on average. Its competing phases and elements may have used any of our builds. Put on one zero, their energies agreed within 0.13 meV per atom in nine of ten, but about one magnetic run in fifty ended in another state."}, "notes": ["A learned potential took the relaxation's first steps, and DFT finished it. No distortion of lower symmetry was looked for, except any that an order of spins or orbitals brings, so the crystal may be unstable against one.", "The values with spin–orbit coupling rest on a further run, with no atom moved. All the others leave it out. In our tests on six compounds, our DFT code and VASP differed by 0.01 eV per atom on average in the coupling's effect on the formation energy.", "The hull is built from a list of measured and predicted phases of these elements, in the same method. Most of those were relaxed by a learned potential and then loosely by DFT, which in a few left the potential's cell as it was.", "In our tests the cohesive energies of 22 transition metals missed by 0.4 eV per atom on average, and a compound carries its elements' errors in proportion.", "The states at the Fermi level are averaged over about 0.1 eV.", "A label such as Mg1 counts that element's sites, in the structure's order.", "The formation energy is relative to hcp Mg, fcc Pt and fcc Ag.", "Our list of phases has no other structure of this formula, so none was compared."], "values": {"formation_energy_eV_per_atom": -0.77, "energy_above_hull_meV_per_atom": 11, "cohesive_energy_eV_per_atom": 4.18, "band_gap_eV": 0.0, "states_at_fermi_level_per_eV_per_atom": 0.22, "unenhanced_sommerfeld_coefficient_mJ_per_K2_per_mol_of_atoms": 0.53, "density_g_per_cm3": 10.5, "volume_Å3_per_atom": 15.97, "magnetic_order": "none", "formation_energy_with_spin_orbit_eV_per_atom": -0.739, "band_gap_with_spin_orbit_eV": 0.0, "states_at_fermi_level_with_spin_orbit_per_eV_per_atom": 0.23, "dimensions_of_bonding": 3, "is_polar": false, "nearest_neighbours_Å": {"Mg–Pt": 2.7, "Mg–Ag": 2.92}, "neighbours": {"Mg1": "8 Pt at 2.73 Å and 4 Mg at 3.01 Å", "Mg2": "8 Pt (4 at 2.73 and 4 at 2.75 Å) and 4 Mg at 3.01 Å", "Mg3": "4 Pt at 2.70 Å, 4 Ag at 2.92 Å and 4 Mg at 3.01 Å", "Pt1": "8 Mg at 2.73 Å and 4 Pt at 3.01 Å", "Pt2": "8 Mg (4 at 2.70 and 4 at 2.75 Å) and 4 Pt at 3.01 Å", "Ag": "8 Mg at 2.92 Å and 4 Ag at 3.01 Å [cuboctahedron]"}, "shortest_distances_of_other_pairs_Å": {"Pt–Ag": 3.65}, "lowest_mixture_of_other_formulas": [{"formula": "MgPt", "space_group": "P4/mmm", "share_of_atoms": 0.6, "formation_energy_eV_per_atom": -0.912, "structure_is_by_analogy": true}, {"formula": "Mg2PtAg", "space_group": "Fm-3m", "share_of_atoms": 0.4, "formation_energy_eV_per_atom": -0.583, "structure_is_from": "the Materials Project"}], "energy_above_that_mixture_meV_per_atom": 11}, "structure": {"cell": {"a": 3.012, "c": 17.597}, "sites": [["Mg", "1a", 0, 0, 0], ["Mg", "2g", 0, 0, 0.194], ["Mg", "2g", 0, 0, 0.3866], ["Pt", "2h", 0.5, 0.5, 0.0973], ["Pt", "2h", 0.5, 0.5, 0.2926], ["Ag", "1d", 0.5, 0.5, 0.5]], "relaxed_in": "r²SCAN", "before_relaxation": {"source": "a calculated one from the Alexandria database", "space_group": "P4/mmm", "cell": {"a": 3.003, "c": 18.163}, "sites": [["Mg", "1a", 0, 0, 0], ["Mg", "2g", 0, 0, 0.1943], ["Mg", "2g", 0, 0, 0.3875], ["Pt", "2h", 0.5, 0.5, 0.0975], ["Pt", "2h", 0.5, 0.5, 0.2933], ["Ag", "1d", 0.5, 0.5, 0.5]]}}, "notes_on_the_results": {"notes": ["The relaxed crystal is itself among the listed phases, one from Alexandria.", "No lower state came from starting with parallel spins."]}, "run_times": {"relaxation_and_ground_state": ["The learned potential PET-MAD, first guess at the structure, which DFT may not use (10 atoms): 11 s on 4 vCPUs (AMD EPYC).", "Our DFT code, r²SCAN single point, 5 runs (10 atoms): from 7 s (196 k-points, light settings) to 13 s (512 k-points) on 4 vCPUs (AMD EPYC), summing to 54 s.", "Our DFT code, r²SCAN relaxation, 2 runs (10 atoms, 5 steps): 9 s (288 k-points) and 13 s (512 k-points) on 16 vCPUs (AMD EPYC).", "Our DFT code, r²SCAN single point with band energies (10 atoms, 324 k-points, bands at 155 k-points): 10 s on 16 vCPUs (AMD EPYC).", "Our DFT code, r²SCAN single point with density of states (10 atoms, 162 k-points, 1,296-point k-mesh for the density of states): 16 s on 4 vCPUs (AMD EPYC).", "Our DFT code, r²SCAN+SOC single point with density of states (10 atoms, 162 k-points, 1,296-point k-mesh for the density of states): 24 s on 16 vCPUs (AMD EPYC).", "Together these used 20 vCPU-minutes."]}}